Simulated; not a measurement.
{"series": "The residual resistivity of CuAl2 (θ phase) with vacancies on sites of Al", "what_changes": "their number", "about": "These values are gathered from the members' own records, and the series may have further members that aren't given here. A pair of members is compared in the methods that have both. The methods disagree on it if two put it in opposite orders, each by more than any stated margin, and it's otherwise too close to tell if one is within that margin. Signs are counted likewise. A percentage is null where the mean size is within the margin. Agreement between methods doesn't show that they're right.", "quantities": [{"quantity": "the residual resistivity, in µΩ·cm", "methods_and_checks": ["The Kubo–Greenwood formula on plane-wave DFT in VASP, with our own extrapolation from an added scattering rate η to none, in three random supercells of about 200 sites, with their atoms at rest after relaxations by a learned potential and then PBEsol. The cells' scatter leaves a value unsure by several per cent or more, in all the methods alike, so close members' order is unsure. We didn't calculate whether a crystal would hold so much disorder. We compared about 680 of our results with about 3 defects for each 100 sites, in PBEsol, with the dilute limit by another method and program, which they needn't match exactly. In hosts with ample carriers, about 530 defects with no spin gave a median of 0.99 times that limit, with four fifths between 0.78 and 1.22 times, and all between 0.3 and 2.5. Another 70 weak scatterers, whose limit is under 5 µΩ·cm, gave 0.8 to 2.3 times, and 34 that were run with spin 0.2 to 1.9. In semimetals and other hosts with few carriers, 46 gave 0.1 to 3.3 times. That leaves out the cases that we call unresolved and ten whose guests lay in another place, and no larger amount was compared. The functionals share these errors, so their spread is no bound on them. This method narrowly passed its lab check on crystals. r²SCAN (or PBEsol, for three with moments) was off by a factor of 1.32 on average, where our limit for passing is 1.35, against the measured residual resistivities of 21 crystals with 2 to 26% of vacancies or solutes. It gave 0.6 to 1.3 times the measured value, but 3.5 times for one nitride whose perfect crystal is unstable. It put in the right order all ten pairs that differ only in amount, and whose measured values differ by over 20%. None had interstitials or exchanged atoms, and none was of NiAl, TiN, Ru, Mo, Rh or Ir."], "members": [{"member": "2.9 for each 100 of all its sites, which is 4% of its Al sites", "r²SCAN": 14.0, "PBEsol": 12.8, "LDA": 12.6}, {"member": "6.2 for each 100 of all its sites, which is 9% of its Al sites", "r²SCAN": 28.0, "PBEsol": 25.5, "LDA": 25.0}, {"member": "11.9 for each 100 of all its sites, which is 18% of its Al sites", "note": "In the relaxation up to 60% of a cell's atoms on sites moved by over 0.6 Å, so the lattice has partly rebuilt itself, and the name says only how it began. A cell changed its shape by 18%, which a film's surroundings might not allow.", "r²SCAN": 43.0, "PBEsol": 38.6, "LDA": 37.8}], "agreement": {"margin": 2.0, "all methods": {"on_each_member's_sign": {"agree": 3, "disagree": 0}, "on_each_pair's_order": {"agree": 3, "disagree": 0}}, "PBEsol against r²SCAN": {"on_each_member's_sign": {"agree": 3, "disagree": 0}, "on_each_pair's_order": {"agree": 3, "disagree": 0}, "mean_difference": -2.7, "mean_absolute_difference_as_percent_of_the_mean_size": 9.5, "mean_absolute_difference_in_changes_between_members_as_percent_of_their_mean_size": 11.0}, "LDA against r²SCAN": {"on_each_member's_sign": {"agree": 3, "disagree": 0}, "on_each_pair's_order": {"agree": 3, "disagree": 0}, "mean_difference": -3.2, "mean_absolute_difference_as_percent_of_the_mean_size": 11.3, "mean_absolute_difference_in_changes_between_members_as_percent_of_their_mean_size": 13.1}}}]}